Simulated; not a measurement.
{"conductor": "PtAl2 (fluorite)", "space_group": "Fm-3m (225)", "shape": "a free-standing wire along [110]", "atoms_in_the_bare_cut's_repeat": "Al16Pt9", "nominal_diameter_nm_at_r²SCAN's_lattice": 1.14, "series": ["The wires of PtAl2 (fluorite) along [110]", "Conductors' bare wires of about 1.25 nm in diameter"], "about": "The ballistic conductance counts the channels that are open along the current, with the atoms at rest. It's the most that this perfect periodic structure could pass, with ideal contacts, and isn't a resistivity: a real line conducts far less once it's longer than a mean free path, and roughness can scatter its surface's states most.", "method": "Plane-wave PAW DFT in VASP, in r²SCAN, PBEsol, RPBE and PBEsol+SOC, at 450 eV, with the datasets Al and Pt, about 11 Å of vacuum and no dipole correction. The structure is r²SCAN's, and in PBEsol and RPBE it's scaled evenly to that method's own bulk volume, without being relaxed again. PBEsol+SOC adds spin–orbit coupling to PBEsol's converged potential, without further self-consistency. The self-consistent run, which gives the work function, has a Gaussian smearing of 0.06 eV, and k-points that span 60 Å or more. In its fixed potential we took the bands and their slopes at 48 k-points in r²SCAN, on a mesh that is 3 times as fine near the Fermi level. Our own script then continued each level linearly across its cell of that mesh, found the chemical potential at 300 K, and averaged the number of open channels over the electrons' energies. The bulk's values are calculated likewise, along the same direction. The nominal diameter and cross-section are those of a cylinder that holds the conductor's atoms at the bulk's mean volume for an atom. The excess energy is at 0 K, over as much of the bulk crystal as its atoms make, with the rest as Pt metal. That is a lower bound, as the conductor may form a richer compound before it can stand beside that element. 1 fΩ m² is 10⁻¹⁵ Ω m², and one quantum is 77.5 µS.", "structure_found_by": "Of the round cuts of about this diameter through the crystal, we took the one that breaks the fewest bonds for its girth and keeps near the formula, by a count of bonds and not by DFT. It keeps r²SCAN's bulk lattice along its axis, in the shortest repeat. PBEsol relaxed all its atoms, both as cut and from a shaken start with no symmetry. The shaken one ended no lower, to within 8 meV, so r²SCAN then relaxed the other. Longer repeats and other packings weren't searched, so it needn't be the lowest form, and a real wire might reconstruct or break up. r²SCAN's relaxation has 0.1 eV of smearing, and k-points that span 80 Å or more. With those it also tried a start with parallel moments and one with mixed signs. No moment of 0.1 μB stayed that lowers the cell by 3 meV, so the final runs start with no spin. r²SCAN was also searched again with its final run's settings, from parallel and mixed moments, and the lowest settled state is taken if it's over 3 meV lower, in that method alone and with no further relaxation.", "tests": "Our sums gave free electrons' exact conductance within 1% in one, two and three dimensions, but they can miscount at a node or a small gap, usually upwards, unless the mesh there is very fine. Several metals' bulk conductances are within about 1% of those that a second code, our DFT code, gave by another method, and CoSi's and CuAl2's within 3%. A finer mesh moved most tested bulks' by at most about 1%. In six wires, of Cu, Ru, Mo, NiAl, CoSi and NbAs, a cutoff of 600 eV, 5 Å more vacuum or denser k-points in the self-consistent run moved r²SCAN's conductance by at most 1.3%, its excess energy by 0.2% and its work function by 0.09 eV (2%). Two other settings matter more. ", "lab_check": "The conductance hasn't been checked against measurements. The work functions missed our check, on 24 clean faces of ten elements, in films of 1.5 nm or more, against Derry, Kern and Worth's recommended values (as arXiv:1902.07811 quotes them). On average r²SCAN's were 0.28 eV (5.9%) off, PBEsol's 0.20 eV (4.2%) and RPBE's 0.41 eV (8.7%), mostly too low, where our mark was 5%. Their changes between faces were 38 to 43% off, against a mark of 35%, though about 89% had the right sign.", "results": {"r²SCAN": {"ballistic_conductance_along": {"[110]": {"in_quanta_of_2e2_over_h": 8.48, "per_area_of_the_cross_section_per_fOhm_m2": 0.641, "the_bulk's_per_fOhm_m2": 0.89, "over_the_bulk's": 0.72, "quanta_with_the_chemical_potential_shifted_by_eV": {"-0.2": 7.47, "-0.1": 8.85, "+0.1": 5.65, "+0.2": 7.0}, "conductivity_over_the_bulk's_if_all_states_had_one_lifetime": 0.414}}, "density_of_states_at_the_chemical_potential_per_eV_and_atom_of_the_conductor": 0.638, "the_bulk's_density_of_states": 0.376, "work_function_eV": 4.28, "excess_energy_eV_per_atom": 0.489, "excess_energy_per_nominal_surface_J_m2": 1.31}, "PBEsol": {"lengths_scaled_by": 0.9993, "ballistic_conductance_along": {"[110]": {"in_quanta_of_2e2_over_h": 8.44, "per_area_of_the_cross_section_per_fOhm_m2": 0.639, "the_bulk's_per_fOhm_m2": 0.89, "over_the_bulk's": 0.718, "quanta_with_the_chemical_potential_shifted_by_eV": {"-0.2": 7.4, "-0.1": 9.17, "+0.1": 6.11, "+0.2": 7.16}, "conductivity_over_the_bulk's_if_all_states_had_one_lifetime": 0.43}}, "density_of_states_at_the_chemical_potential_per_eV_and_atom_of_the_conductor": 0.608, "the_bulk's_density_of_states": 0.392, "work_function_eV": 4.32, "excess_energy_eV_per_atom": 0.509, "excess_energy_per_nominal_surface_J_m2": 1.36}, "RPBE": {"lengths_scaled_by": 1.0129, "ballistic_conductance_along": {"[110]": {"in_quanta_of_2e2_over_h": 8.35, "per_area_of_the_cross_section_per_fOhm_m2": 0.615, "the_bulk's_per_fOhm_m2": 0.865, "over_the_bulk's": 0.71, "quanta_with_the_chemical_potential_shifted_by_eV": {"-0.2": 7.36, "-0.1": 8.72, "+0.1": 6.58, "+0.2": 6.7}, "conductivity_over_the_bulk's_if_all_states_had_one_lifetime": 0.426}}, "density_of_states_at_the_chemical_potential_per_eV_and_atom_of_the_conductor": 0.628, "the_bulk's_density_of_states": 0.403, "work_function_eV": 4.16, "excess_energy_eV_per_atom": 0.385, "excess_energy_per_nominal_surface_J_m2": 1.0}, "PBEsol+SOC": {"lengths_scaled_by": 0.9993, "ballistic_conductance_along": {"[110]": {"in_quanta_of_2e2_over_h": 5.04, "per_area_of_the_cross_section_per_fOhm_m2": 0.381, "the_bulk's_per_fOhm_m2": 0.857, "over_the_bulk's": 0.445, "quanta_with_the_chemical_potential_shifted_by_eV": {"-0.2": 7.43, "-0.1": 6.01, "+0.1": 5.86, "+0.2": 7.04}, "conductivity_over_the_bulk's_if_all_states_had_one_lifetime": 0.244}}, "density_of_states_at_the_chemical_potential_per_eV_and_atom_of_the_conductor": 0.298, "the_bulk's_density_of_states": 0.395}}, "agreement_on_the_conductance_per_area": {"[110]": {"range_across_methods_as_percent_of_their_mean": 46, "it_is": "below the bulk's in every method"}}, "inside_the_wire": {"about": "In r²SCAN. The shares of the conductance along [110] weigh each state by its projections on the atoms' spheres, which favour d orbitals.", "a_bond_joins_atoms_of_the_ideal_cut_within_A": 3.07, "percent_of_the_bulk's_bonds_lost": 22, "mean_change_in_a_bond's_length_percent": -2.1, "widest_distance_across_between_nuclei_A": 11.7, "percent_of_atoms_that_lost_a_bond": 72, "percent_of_the_conductance_on_those": 81}, "structure_in_r²SCAN": {"repeat_A": [[4.172, 0.0, 0.0]], "currents'_directions": {"[110]": [1.0, 0.0, 0.0]}, "atoms_A": [["Pt", 0.0, 5.7, 9.873], ["Al", 2.086, 6.906, 10.727], ["Al", 2.086, 4.494, 9.018], ["Al", 0.0, 8.11, 9.026], ["Al", 0.0, 5.695, 7.317], ["Al", 0.0, 5.705, 12.429], ["Al", 0.0, 3.29, 10.719], ["Pt", 2.086, 6.974, 13.231], ["Pt", 2.086, 9.289, 9.956], ["Pt", 2.086, 2.111, 9.789], ["Pt", 2.086, 4.426, 6.514], ["Pt", 0.0, 3.339, 13.211], ["Pt", 0.0, 8.061, 6.534], ["Al", 2.086, 1.975, 7.237], ["Al", 2.086, 9.425, 12.509], ["Al", 2.086, 9.136, 7.448], ["Al", 2.086, 4.558, 13.922], ["Al", 2.086, 2.264, 12.297], ["Al", 2.086, 6.842, 5.823], ["Al", 0.0, 8.126, 13.847], ["Al", 0.0, 10.253, 10.837], ["Al", 0.0, 1.147, 8.908], ["Al", 0.0, 3.274, 5.899], ["Pt", 0.0, 10.478, 13.253], ["Pt", 0.0, 0.922, 6.493]]}, "run_times": ["r²SCAN relaxation of a bulk crystal, in VASP, 4 runs (1 to 3 atoms): 14 to 54 s each on 16 vCPUs (AMD EPYC, Intel Xeon).", "r²SCAN bands of a bulk crystal, in VASP (3 atoms): 103 s on 32 vCPUs (Intel Xeon).", "PBEsol relaxation of a bulk crystal, in VASP, 4 runs (1 to 3 atoms): 8 to 24 s each on 16 vCPUs (AMD EPYC, Intel Xeon).", "PBEsol bands of a bulk crystal, in VASP (3 atoms): 41 s on 32 vCPUs (AMD EPYC).", "RPBE relaxation of a bulk crystal, in VASP, 4 runs (1 to 3 atoms): 6 to 22 s each on 16 vCPUs (AMD EPYC, Intel Xeon).", "RPBE bands of a bulk crystal, in VASP (3 atoms): 67 s on 32 vCPUs (AMD EPYC).", "PBEsol bands with spin–orbit coupling of a bulk crystal, in VASP (3 atoms): 295 s on 32 vCPUs (Intel Xeon).", "PBEsol relaxation of a wire, in VASP, 2 runs (25 atoms): 278 to 537 s each on 32 vCPUs (AMD EPYC, Intel Xeon).", "r²SCAN relaxation of a wire, in VASP (25 atoms): 660 s on 32 vCPUs (AMD EPYC).", "r²SCAN single point of a wire, in VASP, 4 runs (25 atoms): 658 to 1,368 s each on 32 vCPUs (AMD EPYC).", "r²SCAN bands of a wire, in VASP (25 atoms): 3,307 s on 32 vCPUs (Intel Xeon).", "r²SCAN single point of a bulk crystal, in VASP, 2 runs (1 to 3 atoms): 14 to 123 s each on 16 vCPUs (AMD EPYC, Intel Xeon).", "PBEsol bands of a wire, in VASP (25 atoms): 989 s on 32 vCPUs (AMD EPYC).", "PBEsol single point of a bulk crystal, in VASP, 2 runs (1 to 3 atoms): 10 to 43 s each on 16 vCPUs (AMD EPYC, Intel Xeon).", "RPBE bands of a wire, in VASP (25 atoms): 945 s on 32 vCPUs (AMD EPYC).", "RPBE single point of a bulk crystal, in VASP, 2 runs (1 to 3 atoms): 28 to 90 s each on 16 vCPUs (AMD EPYC).", "PBEsol bands with spin–orbit coupling of a wire, in VASP (25 atoms): 2,502 s on 32 vCPUs (AMD EPYC)."]}